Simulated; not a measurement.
{"formula": "Pb4Zr3TiO12", "space_group": "P1", "property": "point defect", "of": {"defect": "interstitial H"}, "method": {"name": "HSE06 supercell at one k-point, with the atoms held where r²SCAN left them after a search in PBEsol, and corrected for its size", "program": "VASP 6.6.1, with our DFT code for the band gap and the permittivities, and pydefect 0.10.1 for the correction", "known_error": "Hydrogen's levels were 0.09 eV from measured ones on average in eight semiconductors, though in wide gaps it came out deep where a shallow state is also seen."}, "notes": ["Charges from +1 to −1 were calculated, in a supercell of 60 atoms whose images lie 10.1 Å apart. There, at one mean-value k-point, away from Γ, VASP relaxed twelve defect structures with PBEsol, and then, with r²SCAN, the best at each charge that the defect held. A relaxation stops, often at its first step in the second functional, once it is predicted to gain under 4 meV more in the first or 8 meV in the second, and that gain is counted. One that runs out of steps may have up to 50 meV left. The size correction (after Kumagai and Oba) uses a static permittivity of 36 to 136 by axis.", "Only its likeliest places were calculated, so a lower one may have been missed. Only the nearest neighbours are listed, so longer bonds may be left out.", "In such a compound of Pb and Ti, HSE06's gap may be too wide as well as too narrow, and the levels' depths err with it.", "The remaining notes are on the crystal's structure and ground state.", "In a wide-gap oxide of Ti, V, Nb, Ta, Mo or W, the gap in r²SCAN is typically 0 to 15% below the measured edge of absorption, by our tests.", "With spin–orbit coupling a gap in r²SCAN is usually too narrow, so it needn't be nearer the real one than the gap without."], "caution": "Some of these results are doubtful; see the notes after them.", "values": {"host_band_gap_eV": 3.97, "stable_charges": [1, -1], "further_charges_may_be_stable": true, "transition_levels": [{"charges": "+1/-1", "above_valence_band_eV": 3.32, "below_conduction_band_eV": 0.65}]}, "structure": {"cell": {"a": 5.81, "b": 5.876, "c": 10.075, "alpha": 73.4, "beta": 90.15, "gamma": 60.12}, "sites": [["Pb", "1a", 0, 0, 0], ["Pb", "1a", 0.2376, 0.5019, 0.7444], ["Pb", "1a", 0.4798, 0.0087, 0.476], ["Pb", "1a", 0.7277, 0.5178, 0.2364], ["Zr", "1a", 0.1369, 0.6946, 0.3721], ["Zr", "1a", 0.6442, 0.6903, 0.8777], ["Zr", "1a", 0.892, 0.1885, 0.6255], ["Ti", "1a", 0.3901, 0.1994, 0.1219], ["O", "1a", 0.0122, 0.8871, 0.5159], ["O", "1a", 0.0321, 0.3847, 0.0228], ["O", "1a", 0.0361, 0.3901, 0.4848], ["O", "1a", 0.2971, 0.8864, 0.7402], ["O", "1a", 0.3059, 0.9024, 0.2602], ["O", "1a", 0.3111, 0.3876, 0.2541], ["O", "1a", 0.5038, 0.9061, 0.0148], ["O", "1a", 0.5144, 0.39, 0.5116], ["O", "1a", 0.5263, 0.3901, -0.0004], ["O", "1a", 0.7748, 0.9036, 0.2382], ["O", "1a", 0.8227, 0.8853, 0.7706], ["O", "1a", 0.82, 0.3858, 0.7708]], "relaxed_in": "r²SCAN", "starting_structure": "a calculated one from the Materials Project"}, "ground_state": {"method": "r²SCAN", "program": "our DFT code", "energy_above_hull_meV_per_atom": 35, "magnetic_order": "none"}, "notes_on_the_results": {"notes": ["VASP then ran HSE06 on four of the defect's structures and on the perfect cell, with the atoms held. Those are the states that were stable in r²SCAN or might become so, and the hybrid hasn't tested any other charge. The valence-band top is the perfect cell's highest level, moved by r²SCAN's step from its k-point to the true top, and the gap of 4.0 eV is HSE06's by our DFT code. These values leave out spin–orbit coupling, which narrows the ground state's gap by 0.10 eV.", "As the Fermi level rises through the gap, the defect's charge goes from +1 to −1. (+1/−1) lies 3.32 eV above the valence-band top and 0.65 eV below the conduction-band bottom. It takes more than one electron at once, but there the charge 0 lies 0.01 eV higher, so near that a negative U isn't shown.", "Counting from the valence-band top, the study from r²SCAN's energies, in the same gap, has (+1/−1) at 3.15 eV.", "At a charge of +1, it has 1 O at 0.98 Å. At a charge of −1, it has 1 Zr at 1.89 Å, 1 Pb at 1.96 Å and 1 O at 2.22 Å.", "Another form of this crystal is 4 meV per atom lower, so this one may be unstable to a distortion that this supercell can't hold."]}, "run_times": {"this_property": ["Our DFT code, r²SCAN single point (20 atoms, 32 k-points): 38 s on 4 vCPUs (Intel Xeon).", "Our DFT code, HSE06 single point with band energies (20 atoms, 24 k-points, bands at 3 k-points): 2.1 min on 16 vCPUs (AMD EPYC).", "Our DFT code, r²SCAN single point with band energies (20 atoms, 75 k-points, bands at 4 k-points): 14 s on 16 vCPUs (AMD EPYC).", "Our DFT code, r²SCAN DFPT Γ-point phonons, permittivity and Born charges with their ground state (20 atoms, 32 k-points, further k-points of its own for the field's response): 1.8 min on 16 vCPUs (AMD EPYC).", "Our DFT code, r²SCAN DFPT Γ-point phonons with their ground state (20 atoms, 140 k-points): 4.0 min on 16 vCPUs (AMD EPYC).", "pydefect, finite-size charge corrections, 18 runs: 2 to 3 s each on 4 vCPUs (AMD EPYC), summing to 38 s.", "Its runs, timed or not, include those on the perfect crystal, and the semilocal search for the defect's structures."]}}